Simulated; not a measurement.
{"formula": "BaSm2CuO5", "space_group": "Pnma", "property": "the electronic and static permittivities, Born charges and optical vibrations at Γ", "method": {"name": "the dielectric response, starting from the crystal as relaxed in revPBE", "program": "our DFT code", "run_in": "revPBE", "as_run": ["Our DFT code calculated the response to a field and the vibrations at Γ by perturbation theory in revPBE, for the relaxed crystal, in its magnetic order and averaged over that order's domains."], "by_quantity": ["birefringence: revPBE, of the electrons alone, at long wavelengths; in size", "refractive index: revPBE, of the electrons alone, at long wavelengths"], "in_general": "Perturbation theory gives the electronic permittivity and, except in most magnets, the Born charges. Where it can't take the ground state's functional, another stands in. Harmonic vibrations give the ions' part. Against measurements, r²SCAN's electronic permittivity was typically 5% off (HSE06's 2%), at worst 31% high or 66% low, and the top frequency 3%. Across 120 crystals, r²SCAN's static permittivity was typically 4% off below 20, and 21% above. Our DFT code gives the electrons' response and force constants. A repeat uses VASP. Our own scripts take slopes where runs give only forces or Berry phases, impose symmetry and sum rules, find the modes, and apply Gonze and Lee's formulas.", "caveats": ["In our tests r²SCAN's ε∞ was 7% above measurement in GaAs, but 29% in Cu₂O, whose band edge has d states.", "Our PAW files hold the 4f electrons of Sm in the core, as those of a trivalent ion, so its 4f moments and levels are left out unless a method treats that shell by name."]}, "notes": ["Our DFT code calculated the response to a field and the vibrations at Γ by perturbation theory in revPBE, for the relaxed crystal, in its magnetic order and averaged over that order's domains."], "caution": "Some of these results are doubtful; see the notes after them.", "structure": {"cell": {"a": 12.527, "b": 5.832, "c": 7.483}, "sites": [["Ba", "4c", 0.0931, 0.25, 0.0652], ["Sm", "4c", 0.2141, 0.25, 0.6082], ["Sm", "4c", 0.4264, 0.25, 0.8939], ["Cu", "4c", 0.3376, 0.25, 0.2753], ["O", "4c", 0.4047, 0.25, 0.5789], ["O", "8d", 0.0695, 0.5093, 0.6609], ["O", "8d", 0.228, 0.007, 0.3474]], "relaxed_in": "revPBE", "starting_structure": "a measured one from the Crystallography Open Database"}, "values": {"electronic_permittivity": 6.38, "static_permittivity": 27.8, "refractive_index": 2.526, "birefringence": 0.468, "lowest_optical_vibration_at_Γ_in_cm⁻¹": 45, "highest_vibration_at_Γ_without_the_longitudinal_shift_in_cm⁻¹": 546, "highest_vibration_at_Γ_with_the_longitudinal_shift_in_cm⁻¹": 548}, "notes_on_the_results": {"notes": ["Electronic permittivity ε∞, with the ions held: 7.14 along a, 7.14 along b and 4.86 along c, with a mean of 6.38. Well below the gap and above the vibrations, the mean gives a refractive index of 2.526, and the birefringence is 0.468. In revPBE, whose gaps are usually too narrow, the least direct gap is only 0.89 eV, so the index and the figures that follow from it may be too large. In our tests r²SCAN's ε∞ was 7% above measurement in GaAs, but 29% in Cu₂O, whose band edge has d states.", "Born charges in e, as means over directions, with their range over an element's sites: Ba +2.83, Sm +3.77 to +4.26, Cu +1.54, O −2.68 to −2.42.", "Static permittivity, with the ions free and the cell held: 24.6 along a, 31.0 along b and 27.7 along c, with a mean of 27.8. Of the 21.4 that the ions add to the mean, 3.23 comes from the vibration at 65 cm⁻¹ (kinetic energy 77% Ba and 12% Sm), 2.08 from that at 73 cm⁻¹ (44% Ba, 44% O and 11% Sm) and 1.94 from that at 174 cm⁻¹ (61% O, 24% Sm and 14% Cu). The lowest vibration that adds 0.1 or more is at 54 cm⁻¹ (87% Ba and 12% Sm), and adds 0.25. The polar vibrations' mean frequency, weighted by what each adds and taken over inverse squares, is 97 cm⁻¹.", "Optical vibrations at Γ, without the longitudinal shift, run from 45 to 546 cm⁻¹, and number 105. The lowest one's kinetic energy is 84% Ba and 13% Sm, and the highest one's 100% O. With the field that a long polar wave brings, the highest frequency in any direction is 548 cm⁻¹."], "on_the_method": {"caveats": ["In revPBE, whose gaps are usually too narrow, the least direct gap is only 0.89 eV, so the index and the figures that follow from it may be too large."]}}, "run_times": {"this_calculation": ["Our DFT code, revPBE DFPT Γ-point phonons, permittivity and Born charges with their ground state (72 atoms, 32 k-points, 144-point k-mesh for the field's response in a reduced basis, spin-polarised): 11 h on 32 vCPUs (AMD EPYC)."]}}